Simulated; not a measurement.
{"series": "Ions by the loss of O from Cr(O)X, in the gas", "what_changes": "the ligand X", "about": "These values are gathered from the members' own records, and the series may have further members that aren't given here. A pair of members is compared in the methods that have both. The methods disagree on it if two put it in opposite orders, each by more than any stated margin, and it's otherwise too close to tell if one is within that margin. Signs are counted likewise. A percentage is null where the mean size is within the margin. Agreement between methods doesn't show that they're right.", "quantities": [{"quantity": "the threshold at 0 K of dissociative attachment, with the electron on what is lost, in eV", "methods_and_checks": ["A threshold is the least energy that an electron has to bring for the parts at rest, with no barrier or resonance calculated, and a negative one means that the step gives out energy. Single points in PySCF, in a triple-zeta basis with diffuse functions (quadruple zeta for CCSD(T)), on ωB97X-D3(BJ) structures, with a shared spin–orbit shift and, unless the value is vertical, zero-point energy. A member may never have been made. Each ion has the lowest form that any start reached. Other isomers weren't searched for, and may lie lower. Thresholds of attachment aren't checked against measurements."], "members": [{"member": "e⁻ + CrOF → CrF + O⁻ (X = F)", "note": "ωB97M-V is 0.62 eV from CCSD(T) for this value, so the main value is unsure. CCSD(T) is unsure, since its triples move it by 0.80 eV for this value. Its own record has more doubts.", "ωB97M-V": 3.37, "PBE0-D3(BJ)": 3.43, "r²SCAN-D4": 3.89, "B2GP-PLYP-D3(BJ)": 3.48, "CCSD(T)": 3.98}, {"member": "e⁻ + CrOCl → CrCl + O⁻ (X = Cl)", "note": "ωB97M-V is 0.63 eV from CCSD(T) for this value, so the main value is unsure. CCSD(T) is unsure, since its triples move it by 0.78 eV for this value. Its own record has more doubts.", "ωB97M-V": 3.17, "PBE0-D3(BJ)": 3.25, "r²SCAN-D4": 3.74, "B2GP-PLYP-D3(BJ)": 3.18, "CCSD(T)": 3.8}, {"member": "e⁻ + CrOBr → CrBr + O⁻ (X = Br)", "note": "ωB97M-V is 0.63 eV from CCSD(T) for this value, so the main value is unsure. CCSD(T) is unsure, since its triples move it by 0.78 eV for this value. Its own record has more doubts.", "ωB97M-V": 3.11, "PBE0-D3(BJ)": 3.2, "r²SCAN-D4": 3.7, "B2GP-PLYP-D3(BJ)": 3.08, "CCSD(T)": 3.74}, {"member": "e⁻ + CrO(OH) → Cr(OH) + O⁻ (X = OH, hydroxo)", "note": "ωB97M-V is 0.63 eV from CCSD(T) for this value, so the main value is unsure. CCSD(T) is unsure, since its triples move it by 0.81 eV for this value.", "ωB97M-V": 3.62, "PBE0-D3(BJ)": 3.68, "r²SCAN-D4": 4.13, "B2GP-PLYP-D3(BJ)": 4.04, "CCSD(T)": 4.25}], "agreement": {"margin": 0.05, "all methods": {"on_each_member's_sign": {"agree": 4, "disagree": 0}, "on_each_pair's_order": {"agree": 5, "disagree": 0, "too_close_to_tell": 1}}, "PBE0-D3(BJ) against ωB97M-V": {"on_each_member's_sign": {"agree": 4, "disagree": 0}, "on_each_pair's_order": {"agree": 5, "disagree": 0, "too_close_to_tell": 1}, "mean_difference": 0.0725, "mean_absolute_difference_as_percent_of_the_mean_size": 2.2, "mean_absolute_difference_in_changes_between_members_as_percent_of_their_mean_size": 6.4}, "r²SCAN-D4 against ωB97M-V": {"on_each_member's_sign": {"agree": 4, "disagree": 0}, "on_each_pair's_order": {"agree": 5, "disagree": 0, "too_close_to_tell": 1}, "mean_difference": 0.548, "mean_absolute_difference_as_percent_of_the_mean_size": 16.5, "mean_absolute_difference_in_changes_between_members_as_percent_of_their_mean_size": 16.8}, "B2GP-PLYP-D3(BJ) against ωB97M-V": {"on_each_member's_sign": {"agree": 4, "disagree": 0}, "on_each_pair's_order": {"agree": 6, "disagree": 0}, "mean_difference": 0.128, "mean_absolute_difference_as_percent_of_the_mean_size": 4.3, "mean_absolute_difference_in_changes_between_members_as_percent_of_their_mean_size": 83.8}, "CCSD(T) against ωB97M-V": {"on_each_member's_sign": {"agree": 4, "disagree": 0}, "on_each_pair's_order": {"agree": 6, "disagree": 0}, "mean_difference": 0.625, "mean_absolute_difference_as_percent_of_the_mean_size": 18.8, "mean_absolute_difference_in_changes_between_members_as_percent_of_their_mean_size": 3.5}}}, {"quantity": "the threshold at 0 K of dissociative ionisation, in eV", "methods_and_checks": ["A threshold is the least energy that an electron has to bring for the parts at rest, with no barrier or resonance calculated, and a negative one means that the step gives out energy. Single points in PySCF, in a triple-zeta basis with diffuse functions (quadruple zeta for CCSD(T)), on ωB97X-D3(BJ) structures, with a shared spin–orbit shift and, unless the value is vertical, zero-point energy. A member may never have been made. Each ion has the lowest form that any start reached. Other isomers weren't searched for, and may lie lower. The check that follows covers only the members that are marked as within it. On 16 measured thresholds of dissociative ionisation (of halomethanes, three hydrides and three carbonyls), ωB97M-V is off by a mean of 0.25 eV (2.1%), which passes the limit of 3% that was set beforehand, as do its trends."], "members": [{"member": "e⁻ + CrOF → CrF⁺ + O + 2 e⁻ (X = F)", "note": "ωB97M-V is 0.55 eV from CCSD(T) for this value, so the main value is unsure. CCSD(T) is unsure, since its triples move it by 1.00 eV for this value. Its own record has more doubts.", "ωB97M-V": 12.82, "PBE0-D3(BJ)": 12.96, "r²SCAN-D4": 13.73, "B2GP-PLYP-D3(BJ)": 12.78, "CCSD(T)": 13.37}, {"member": "e⁻ + CrOCl → CrCl⁺ + O + 2 e⁻ (X = Cl)", "note": "ωB97M-V is 0.56 eV from CCSD(T) for this value, so the main value is unsure. CCSD(T) is unsure, since its triples move it by 0.97 eV for this value. Its own record has more doubts.", "ωB97M-V": 12.84, "PBE0-D3(BJ)": 12.95, "r²SCAN-D4": 13.69, "B2GP-PLYP-D3(BJ)": 12.8, "CCSD(T)": 13.4}, {"member": "e⁻ + CrOBr → CrBr⁺ + O + 2 e⁻ (X = Br)", "note": "ωB97M-V is 0.57 eV from CCSD(T) for this value, so the main value is unsure. CCSD(T) is unsure, since its triples move it by 0.97 eV for this value. Its own record has more doubts.", "ωB97M-V": 12.74, "PBE0-D3(BJ)": 12.85, "r²SCAN-D4": 13.45, "B2GP-PLYP-D3(BJ)": 12.68, "CCSD(T)": 13.31}, {"member": "e⁻ + CrO(OH) → Cr(OH)⁺ + O + 2 e⁻ (X = OH, hydroxo)", "note": "ωB97M-V is 0.61 eV from CCSD(T) for this value, so the main value is unsure. CCSD(T) is unsure, since its triples move it by 1.01 eV for this value.", "ωB97M-V": 12.58, "PBE0-D3(BJ)": 12.7, "r²SCAN-D4": 13.46, "B2GP-PLYP-D3(BJ)": 12.89, "CCSD(T)": 13.19}], "agreement": {"margin": 0.05, "all methods": {"on_each_member's_sign": {"agree": 4, "disagree": 0}, "on_each_pair's_order": {"agree": 2, "disagree": 3, "too_close_to_tell": 1}}, "PBE0-D3(BJ) against ωB97M-V": {"on_each_member's_sign": {"agree": 4, "disagree": 0}, "on_each_pair's_order": {"agree": 5, "disagree": 0, "too_close_to_tell": 1}, "mean_difference": 0.12, "mean_absolute_difference_as_percent_of_the_mean_size": 0.9, "mean_absolute_difference_in_changes_between_members_as_percent_of_their_mean_size": 11.6}, "r²SCAN-D4 against ωB97M-V": {"on_each_member's_sign": {"agree": 4, "disagree": 0}, "on_each_pair's_order": {"agree": 4, "disagree": 0, "too_close_to_tell": 2}, "mean_difference": 0.837, "mean_absolute_difference_as_percent_of_the_mean_size": 6.6, "mean_absolute_difference_in_changes_between_members_as_percent_of_their_mean_size": 73.3}, "B2GP-PLYP-D3(BJ) against ωB97M-V": {"on_each_member's_sign": {"agree": 4, "disagree": 0}, "on_each_pair's_order": {"agree": 2, "disagree": 3, "too_close_to_tell": 1}, "mean_difference": 0.0425, "mean_absolute_difference_as_percent_of_the_mean_size": 0.9, "mean_absolute_difference_in_changes_between_members_as_percent_of_their_mean_size": 129.1}, "CCSD(T) against ωB97M-V": {"on_each_member's_sign": {"agree": 4, "disagree": 0}, "on_each_pair's_order": {"agree": 5, "disagree": 0, "too_close_to_tell": 1}, "mean_difference": 0.572, "mean_absolute_difference_as_percent_of_the_mean_size": 4.5, "mean_absolute_difference_in_changes_between_members_as_percent_of_their_mean_size": 22.1}}}, {"quantity": "the threshold at 0 K of dissociative attachment, with the electron on what remains, in eV", "methods_and_checks": ["A threshold is the least energy that an electron has to bring for the parts at rest, with no barrier or resonance calculated, and a negative one means that the step gives out energy. Single points in PySCF, in a triple-zeta basis with diffuse functions (quadruple zeta for CCSD(T)), on ωB97X-D3(BJ) structures, with a shared spin–orbit shift and, unless the value is vertical, zero-point energy. A member may never have been made. Each ion has the lowest form that any start reached. Other isomers weren't searched for, and may lie lower. Thresholds of attachment aren't checked against measurements."], "members": [{"member": "e⁻ + CrOF → CrF⁻ + O (X = F)", "note": "ωB97M-V is 0.49 eV from CCSD(T) for this value, so the main value is unsure. CCSD(T) is unsure, since its triples move it by 0.86 eV for this value. Its own record has more doubts.", "ωB97M-V": 3.92, "PBE0-D3(BJ)": 4.07, "r²SCAN-D4": 4.71, "B2GP-PLYP-D3(BJ)": 3.99, "CCSD(T)": 4.41}, {"member": "e⁻ + CrOCl → CrCl⁻ + O (X = Cl)", "note": "ωB97M-V is 0.48 eV from CCSD(T) for this value, so the main value is unsure. CCSD(T) is unsure, since its triples move it by 0.91 eV for this value. Its own record has more doubts.", "ωB97M-V": 3.6, "PBE0-D3(BJ)": 3.49, "r²SCAN-D4": 4.05, "B2GP-PLYP-D3(BJ)": 3.49, "CCSD(T)": 4.08}, {"member": "e⁻ + CrOBr → CrBr⁻ + O (X = Br)", "note": "ωB97M-V is 0.46 eV from CCSD(T) for this value, so the main value is unsure. CCSD(T) is unsure, since its triples move it by 0.92 eV for this value. Its own record has more doubts.", "ωB97M-V": 3.43, "PBE0-D3(BJ)": 3.32, "r²SCAN-D4": 3.89, "B2GP-PLYP-D3(BJ)": 3.3, "CCSD(T)": 3.89}, {"member": "e⁻ + CrO(OH) → Cr(OH)⁻ + O (X = OH, hydroxo)", "note": "ωB97M-V is 0.50 eV from CCSD(T) for this value, so the main value is unsure. CCSD(T) is unsure, since its triples move it by 0.86 eV for this value.", "ωB97M-V": 4.34, "PBE0-D3(BJ)": 4.47, "r²SCAN-D4": 5.09, "B2GP-PLYP-D3(BJ)": 4.72, "CCSD(T)": 4.84}], "agreement": {"margin": 0.05, "all methods": {"on_each_member's_sign": {"agree": 4, "disagree": 0}, "on_each_pair's_order": {"agree": 6, "disagree": 0}}, "PBE0-D3(BJ) against ωB97M-V": {"on_each_member's_sign": {"agree": 4, "disagree": 0}, "on_each_pair's_order": {"agree": 6, "disagree": 0}, "mean_difference": 0.015, "mean_absolute_difference_as_percent_of_the_mean_size": 3.3, "mean_absolute_difference_in_changes_between_members_as_percent_of_their_mean_size": 33.4}, "r²SCAN-D4 against ωB97M-V": {"on_each_member's_sign": {"agree": 4, "disagree": 0}, "on_each_pair's_order": {"agree": 6, "disagree": 0}, "mean_difference": 0.612, "mean_absolute_difference_as_percent_of_the_mean_size": 16.0, "mean_absolute_difference_in_changes_between_members_as_percent_of_their_mean_size": 43.0}, "B2GP-PLYP-D3(BJ) against ωB97M-V": {"on_each_member's_sign": {"agree": 4, "disagree": 0}, "on_each_pair's_order": {"agree": 6, "disagree": 0}, "mean_difference": 0.0525, "mean_absolute_difference_as_percent_of_the_mean_size": 4.5, "mean_absolute_difference_in_changes_between_members_as_percent_of_their_mean_size": 56.1}, "CCSD(T) against ωB97M-V": {"on_each_member's_sign": {"agree": 4, "disagree": 0}, "on_each_pair's_order": {"agree": 6, "disagree": 0}, "mean_difference": 0.483, "mean_absolute_difference_as_percent_of_the_mean_size": 12.6, "mean_absolute_difference_in_changes_between_members_as_percent_of_their_mean_size": 4.3}}}]}